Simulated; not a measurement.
{"material": "amorphous SiO₂/largely crystalline HfO₂ with an oxide layer of 75% Dy and 25% Sm", "family": "dipole layers between amorphous silica and largely crystalline hafnia", "design": {"dopant": "Dy", "codopant": "Sm", "share": 25}, "added_cations_1e14_per_cm2": {"Dy": 5.44, "Sm": 1.81}, "method": "Learned potentials made this structure. NEP89 quenched the two films, and PET-MAD relaxed them, and then, with every mass set to 25 u, melted the middle of the stack at 5000 K, held it at 3200 K for 4.5 ps, cooled it to 1400 K in 9 ps and then to 100 K, and relaxed it. r²SCAN in our DFT code at 500 eV (PAW, Γ point, dipole correction) then relaxed it for up to 12 steps, towards 0.12 eV/Å. Atoms tagged 0 stayed where the potentials put them, and those tagged 2 moved as one body. The undoped stacks' and crystalline oxides' values were calculated beforehand in our DFT code, with the same PAW files. A threshold shift is the vacuum step of a blank, which is the same stack with a layer of HfO₂, less this stack's. The learned potential is poor for open 4f shells, so it melted Y in place of Dy, and only the DFT relaxation tells the two apart. There Dy is trivalent, with its 4f electrons held in the core, so their levels are left out of the gap. The learned potential is poor for open 4f shells, so it melted Y in place of Sm, and only the DFT relaxation tells the two apart. There Sm is trivalent, with its 4f electrons held in the core, so their levels are left out of the gap.", "check_against_measurements": "This method missed its check: for six elements, differences between mean shifts were 0.32 V off, where 0.25 was allowed and predicting no change gives 0.44. That supports a large change's direction, and not its size. The other quantities are unchecked. Measured with Dy alone, in other stacks: about −0.25 V from a 1 nm cap, of which an unknown share reached the interface (Van Elshocht et al., Journal of Vacuum Science and Technology B 27, 209, 2009). No measured shift was compared for Sm.", "limits": "There is no silicon channel, gate metal or fixed charge, and the layer was put at the interface by hand. The potentials have no explicit long-range electrostatics. PET-MAD's energies favour large dipoles more than r²SCAN's do, so it probably exaggerates differences between layers. The slab's free faces can set its gap. The melt's height is fixed by an assumed volume for each oxide, which the added thickness mostly repeats.", "note": "This is one small glass. Its step scatters from glass to glass by 0.6 to 1.2 V, depending on the layer, so only the mean of many is a prediction. A state's shares are as our DFT code divides it among the atoms, and another division would give other shares.", "caution": "Some of these results are doubtful; see the notes after them.", "zero_of_the_shifts": "The blank only adds HfO₂ to HfO₂, which should shift nothing, yet its vacuum step lies 0.26 ± 0.05 V from that of the stack with no layer, for an unknown cause. So the zero of these shifts is unsure by about that much, and those from the blank were mostly more negative than the measured ones.", "threshold_shift_of_all_cells_V": {"mean": -0.396, "standard_error": 0.062, "cells": 128, "mean_from_the_stack_with_no_layer": -0.131}, "r2SCAN": {"vacuum_step_hafnia_less_silica_eV": -1.268, "slab_gap_eV": 4.035, "highest_filled_state_shares": {"O": 0.95, "Si": 0.0, "Hf": 0.03, "Dy": 0.01, "Sm": 0.0}, "lowest_empty_state_shares": {"O": 0.4, "Si": 0.0, "Hf": 0.6, "Dy": 0.0, "Sm": 0.0}, "threshold_shift_V": 0.721, "largest_force_left_eV_per_angstrom": 0.357, "dopants": {"Dy": {"effective_coordination_number": 5.42, "oxygen_bond_angstrom": 2.293, "share_of_its_oxygens_on_Si": 0.41, "share_of_its_oxygens_on_Hf": 0.69}, "Sm": {"effective_coordination_number": 5.23, "oxygen_bond_angstrom": 2.361, "share_of_its_oxygens_on_Si": 0.5, "share_of_its_oxygens_on_Hf": 0.42}}, "Si_O_Si_bridges": 42, "oxygens_on_one_Si": 12, "O_O_bonds": 0}, "structure_from_the_learned_potentials": {"cell_angstrom": [10.5, 10.5, 29.0], "elements": "O O Si Si O O O O O Si O O O Si Si Si O O Si O Si O O Si O Si O Si O O O O O O O Si Si O Si O Si Si Si O O O Si Si O Si O O O O Si O O Si O O O O O O Si O O O O O Si O Hf O O O O Hf Hf Hf O O O O O Hf O Hf O Hf O O O O Hf Hf O O Hf O O O Hf Hf Hf O O O O Hf O O Hf O O Hf Hf O O O O O O O O Hf O Hf O O O O Hf O O O Hf Hf O Hf O O Hf O Dy O O Dy O O O Dy O Dy O Sm O O Sm Dy Dy O O O", "tags": "01011100010100111110101100111011011000000010000101000001101110110101001122121222111121212111222212121112122211222112112212211112111212212221121211111111111111111111", "positions_angstrom": [[4.548, 9.423, 6.285], [9.864, 3.646, 9.245], [1.286, 8.733, 8.894], [0.63, 2.714, 9.636], [7.723, 6.417, 12.125], [3.573, 0.35, 10.457], [8.358, 1.677, 8.455], [8.595, 7.397, 7.748], [8.01, 4.345, 7.56], [4.818, 5.918, 10.232], [7.079, 8.586, 5.795], [0.348, 1.907, 10.933], [4.397, 6.359, 8.672], [4.321, 5.8, 7.175], [6.525, 7.528, 12.155], [2.646, 9.925, 11.462], [9.037, 8.637, 10.119], [8.069, 3.914, 11.468], [8.723, 5.386, 11.312], [0.946, 1.65, 8.437], [9.376, 7.353, 9.164], [2.76, 8.645, 8.206], [5.9, 1.327, 9.686], [2.675, 3.433, 14.049], [8.089, 6.135, 5.569], [7.242, 4.876, 6.216], [9.334, 0.046, 12.13], [4.287, 1.624, 9.773], [3.534, 8.886, 12.35], [6.336, 0.711, 5.313], [5.451, 7.239, 10.941], [3.445, 5.46, 11.094], [6.229, 2.314, 7.352], [8.1, 9.866, 14.826], [2.077, 3.504, 12.487], [0.662, 1.818, 6.826], [0.393, 9.435, 6.219], [3.767, 2.085, 8.287], [6.037, 2.273, 5.755], [2.039, 2.406, 6.25], [8.977, 3.139, 8.024], [6.831, 1.205, 8.353], [10.385, 6.586, 13.227], [0.237, 0.528, 5.92], [6.647, 10.227, 7.732], [4.456, 2.57, 5.614], [3.451, 2.866, 6.869], [8.998, 9.038, 11.704], [1.895, 8.942, 5.777], [2.807, 3.916, 11.074], [9.952, 2.892, 6.741], [6.951, 3.549, 5.243], [3.434, 4.455, 7.152], [9.718, 8.455, 5.626], [8.378, 7.651, 6.161], [6.148, 2.394, 12.504], [3.985, 2.86, 10.784], [3.227, 8.516, 6.632], [10.118, 5.412, 12.102], [1.793, 3.838, 9.844], [9.522, 6.282, 14.578], [3.613, 6.975, 6.305], [4.383, 3.5, 16.479], [5.821, 4.688, 10.652], [6.135, 9.835, 6.234], [8.813, 6.005, 9.841], [0.512, 7.299, 9.07], [7.335, 8.955, 12.047], [0.296, 9.447, 7.832], [5.799, 5.492, 6.609], [6.506, 3.881, 11.967], [1.416, 6.609, 13.583], [1.304, 0.257, 22.227], [5.139, 9.011, 21.748], [9.076, 2.995, 19.313], [10.436, 0.261, 23.7], [9.435, 7.02, 18.904], [9.142, 2.006, 23.327], [1.304, 7.257, 22.226], [9.142, 9.005, 23.33], [3.201, 10.053, 16.718], [7.486, 5.177, 18.618], [6.211, 9.025, 17.869], [10.122, 4.705, 17.25], [5.184, 7.26, 23.706], [5.718, 4.427, 17.719], [7.996, 0.256, 23.756], [4.312, 8.147, 16.717], [2.416, 2.007, 21.943], [9.744, 4.847, 19.2], [3.867, 7.795, 18.766], [4.076, 4.762, 18.874], [10.437, 7.26, 23.701], [7.996, 3.757, 23.754], [3.889, 9.006, 23.331], [6.553, 7.257, 22.232], [6.316, 4.637, 13.409], [10.389, 5.513, 21.743], [1.942, 0.322, 18.116], [7.664, 2.007, 21.944], [3.598, 2.075, 14.229], [0.812, 1.726, 17.182], [5.434, 3.198, 14.718], [1.304, 3.757, 22.226], [5.213, 9.025, 19.664], [7.996, 7.256, 23.757], [5.185, 0.259, 23.705], [7.665, 5.508, 21.943], [1.993, 6.103, 17.398], [4.52, 1.783, 19.74], [7.667, 9.006, 21.944], [5.185, 3.759, 23.706], [3.888, 5.506, 23.332], [5.714, 6.479, 16.934], [3.82, 10.474, 19.399], [3.889, 2.006, 23.333], [6.915, 10.295, 16.189], [6.511, 7.502, 20.1], [10.39, 9.011, 21.744], [5.138, 5.512, 21.749], [5.351, 9.287, 15.415], [10.436, 3.758, 23.698], [2.744, 3.758, 23.754], [2.928, 2.166, 18.671], [6.086, 2.65, 18.872], [7.956, 1.375, 19.211], [8.019, 1.238, 17.252], [6.554, 0.256, 22.233], [6.273, 0.373, 20.121], [1.316, 7.376, 20.164], [1.168, 10.494, 19.999], [2.744, 0.257, 23.755], [10.416, 8.919, 19.585], [10.389, 2.012, 21.741], [2.418, 9.007, 21.94], [8.853, 10.148, 19.445], [9.14, 5.507, 23.328], [6.553, 3.757, 22.232], [5.138, 2.012, 21.748], [2.623, 6.137, 19.231], [0.698, 9.054, 17.743], [2.743, 7.257, 23.753], [7.42, 7.132, 18.281], [2.416, 5.507, 21.942], [7.615, 0.831, 13.299], [6.155, 1.314, 15.056], [3.205, 7.9, 15.152], [3.564, 10.246, 14.487], [1.999, 0.242, 12.738], [1.402, 3.353, 15.025], [6.869, 4.135, 15.932], [2.18, 3.684, 17.307], [9.891, 8.007, 12.561], [3.492, 6.825, 13.322], [5.808, 7.316, 13.569], [10.498, 6.995, 16.609], [1.224, 4.517, 19.537], [3.77, 4.621, 14.125], [0.357, 1.65, 12.925], [7.273, 6.182, 14.938], [9.533, 2.668, 16.301], [8.297, 7.435, 16.525], [1.536, 9.31, 10.403], [9.159, 2.063, 14.246]]}, "structure_after_r2SCAN": {"cell_angstrom": [10.5, 10.5, 29.0], "elements": "O O Si Si O O O O O Si O O O Si Si Si O O Si O Si O O Si O Si O Si O O O O O O O Si Si O Si O Si Si Si O O O Si Si O Si O O O O Si O O Si O O O O O O Si O O O O O Si O Hf O O O O Hf Hf Hf O O O O O Hf O Hf O Hf O O O O Hf Hf O O Hf O O O Hf Hf Hf O O O O Hf O O Hf O O Hf Hf O O O O O O O O Hf O Hf O O O O Hf O O O Hf Hf O Hf O O Hf O Dy O O Dy O O O Dy O Dy O Sm O O Sm Dy Dy O O O", "tags": "01011100010100111110101100111011011000000010000101000001101110110101001122121222111121212111222212121112122211222112112212211112111212212221121211111111111111111111", "positions_angstrom": [[4.548, 9.423, 6.285], [9.845, 3.613, 9.269], [1.286, 8.733, 8.894], [0.674, 2.753, 9.61], [7.645, 6.573, 12.028], [3.535, 0.484, 10.486], [8.358, 1.677, 8.455], [8.595, 7.397, 7.748], [8.01, 4.345, 7.56], [4.8, 6.054, 10.214], [7.079, 8.586, 5.795], [0.571, 1.992, 10.957], [4.397, 6.359, 8.672], [4.321, 5.8, 7.175], [6.433, 7.676, 12.02], [2.6, 10.024, 11.437], [8.996, 8.686, 10.057], [8.043, 4.037, 11.487], [8.679, 5.513, 11.317], [0.946, 1.65, 8.437], [9.376, 7.382, 9.156], [2.76, 8.645, 8.206], [5.901, 1.357, 9.69], [2.682, 3.7, 13.867], [8.089, 6.135, 5.569], [7.242, 4.876, 6.216], [9.232, 0.246, 11.902], [4.293, 1.708, 9.778], [3.531, 8.966, 12.242], [6.336, 0.711, 5.313], [5.444, 7.432, 10.75], [3.396, 5.625, 11.008], [6.229, 2.314, 7.352], [8.212, 10.067, 14.466], [2.052, 3.761, 12.336], [0.662, 1.818, 6.826], [0.393, 9.435, 6.219], [3.767, 2.085, 8.287], [6.037, 2.273, 5.755], [2.039, 2.406, 6.25], [8.977, 3.139, 8.024], [6.831, 1.205, 8.353], [10.148, 6.82, 13.263], [0.237, 0.528, 5.92], [6.647, 10.227, 7.732], [4.456, 2.57, 5.614], [3.451, 2.866, 6.869], [8.905, 9.213, 11.603], [1.895, 8.942, 5.777], [2.795, 4.071, 10.92], [9.952, 2.892, 6.741], [6.951, 3.549, 5.243], [3.434, 4.455, 7.152], [9.718, 8.455, 5.626], [8.378, 7.651, 6.161], [6.005, 2.583, 12.421], [3.99, 3.021, 10.686], [3.227, 8.516, 6.632], [10.052, 5.615, 12.156], [1.799, 3.946, 9.677], [9.117, 6.557, 14.501], [3.613, 6.975, 6.305], [4.262, 3.742, 16.283], [5.804, 4.865, 10.684], [6.135, 9.835, 6.234], [8.838, 6.023, 9.822], [0.512, 7.299, 9.07], [7.24, 9.101, 11.935], [0.296, 9.447, 7.832], [5.799, 5.492, 6.609], [6.475, 4.05, 11.966], [1.087, 6.886, 13.95], [0.938, 0.586, 21.942], [4.773, 9.34, 21.462], [8.793, 3.152, 18.784], [10.07, 0.59, 23.414], [9.232, 7.255, 18.564], [8.775, 2.335, 23.042], [0.938, 7.586, 21.94], [8.775, 9.334, 23.044], [3.122, 10.306, 16.477], [7.306, 5.473, 18.462], [5.894, 9.262, 17.72], [9.953, 4.915, 16.993], [4.818, 7.589, 23.42], [5.515, 4.656, 17.578], [7.63, 0.585, 23.47], [4.153, 8.367, 16.574], [2.05, 2.336, 21.658], [9.454, 5.052, 18.886], [3.584, 7.972, 18.589], [3.872, 4.878, 18.792], [10.071, 7.589, 23.415], [7.63, 4.086, 23.469], [3.522, 9.334, 23.045], [6.187, 7.586, 21.946], [6.345, 4.748, 13.434], [10.023, 5.842, 21.457], [1.696, 0.599, 17.8], [7.298, 2.336, 21.658], [3.547, 2.317, 14.047], [0.526, 1.954, 16.859], [5.41, 3.242, 14.641], [0.938, 4.086, 21.941], [4.846, 9.314, 19.426], [7.629, 7.585, 23.471], [4.818, 0.588, 23.419], [7.299, 5.837, 21.657], [1.815, 6.229, 17.273], [4.233, 2.104, 19.432], [7.301, 9.335, 21.658], [4.819, 4.088, 23.421], [3.522, 5.835, 23.047], [5.573, 6.67, 16.797], [3.485, 10.782, 19.182], [3.523, 2.335, 23.047], [7.066, 10.05, 15.947], [6.195, 7.785, 19.864], [10.024, 9.34, 21.458], [4.772, 5.841, 21.463], [5.37, 9.265, 15.208], [10.07, 4.087, 23.413], [2.378, 4.087, 23.469], [2.674, 2.411, 18.295], [5.899, 2.884, 18.648], [7.656, 1.515, 18.895], [7.712, 1.283, 16.966], [6.187, 0.585, 21.947], [5.949, 0.651, 19.849], [1.045, 7.643, 19.876], [0.824, 10.822, 19.663], [2.378, 0.586, 23.469], [10.186, 9.188, 19.291], [10.023, 2.341, 21.456], [2.051, 9.336, 21.654], [8.482, 10.206, 19.088], [8.774, 5.836, 23.043], [6.186, 4.086, 21.946], [4.772, 2.341, 21.463], [2.391, 6.264, 19.124], [0.497, 9.331, 17.444], [2.377, 7.586, 23.468], [7.2, 7.461, 18.151], [2.05, 5.836, 21.656], [7.524, 1.036, 13.082], [5.943, 1.273, 14.804], [3.066, 8.067, 15.055], [3.751, 10.547, 14.346], [1.988, 0.292, 12.752], [1.385, 3.607, 14.802], [6.83, 4.179, 15.923], [1.848, 3.911, 16.991], [9.805, 8.225, 12.512], [3.225, 7.008, 13.26], [5.622, 7.374, 13.367], [10.466, 7.287, 16.322], [0.921, 4.711, 19.419], [3.752, 4.894, 13.947], [0.35, 1.836, 13.022], [6.962, 6.385, 14.854], [9.054, 2.923, 16.187], [7.891, 8.139, 16.356], [1.516, 9.369, 10.377], [8.917, 2.362, 14.1]]}, "notes_on_the_results": {"known_limit": "Where our DFT code holds a lanthanide's 4f shell in the core, it uses pslibrary's PAW files with an added f projector. That projector was set by agreement with VASP, so a repeat in VASP isn't wholly independent. "}, "run_times": ["melt and quench of 2 cells with the learned potential PET-MAD, 64 runs (164 atoms): 2,102 to 5,793 s each on 4 vCPUs (AMD EPYC, Intel Xeon).", "r²SCAN relaxation in our DFT code, 128 runs (164 atoms): 162 to 1,256 s each on 16 vCPUs (AMD EPYC, Intel Xeon).", "HSE06 single point in our DFT code, 4 runs (164 atoms): 432 to 1,277 s each on 16 vCPUs (AMD EPYC, Intel Xeon)."]}